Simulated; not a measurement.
{"title": "Next cycle's ligand exchange, on α-cristobalite SiO₂(101) with 4.9 single silanols per nm²: first InMe₃ binds at O–H and loses Me as CH₄; then H₂O replaces the grafted group's Me with OH, releasing CH₄ (twice); and in this step TiCl₄ binds at the grafted group's O–H and loses Cl as HCl", "sort": "next cycle's ligand exchange", "process": "Steps of this sort occur in a precursor's half-cycle of atomic layer deposition. These molecules and this surface are one of many combinations that were calculated for comparison, and need not be a working process.", "equation": "In–O–H* + TiCl₄ → In–O–TiCl₃* + HCl", "notation": "A star marks what is bound to the surface. The atoms before a grafted atom count the surface's hydrogens that its ligands have taken, and it may be bonded to more. Me is methyl.", "surface": "α-cristobalite SiO₂(101) with 4.9 single silanols per nm², carrying the product of O–H* + InMe₃ → O–InMe₂* + CH₄, and then of O–InMe₂* + H₂O → O–InMe(OH)* + CH₄, and then of O–InMe(OH)* + H₂O → O–In(OH)₂* + CH₄. Its In atom is bonded to one O and one OH of the face's own", "molecules": ["InMe₃, trimethylindium (TMIn)", "H₂O, water", "TiCl₄, titanium tetrachloride", "HCl, hydrogen chloride"], "series": [{"series": "on α-cristobalite SiO₂(101) with 4.9 single silanols per nm²: first InMe₃ binds at O–H and loses Me as CH₄; then H₂O replaces the grafted group's Me with OH, releasing CH₄ (twice); and in this step MCl₄ binds at the grafted group's O–H and loses Cl as HCl", "what_changes": "the central atom M", "here": "Ti"}, {"series": "on α-cristobalite SiO₂(101) with 4.9 single silanols per nm²: first InMe₃ binds at O–H and loses Me as CH₄; then H₂O replaces the grafted group's Me with OH, releasing CH₄ (twice); and in this step TiL₄ binds at the grafted group's O–H and loses L as HL", "what_changes": "the ligand L", "here": "Cl"}, {"series": "on α-cristobalite SiO₂(101) with 4.9 single silanols per nm², at a grafted M–OH: TiCl₄ binds at O–H and loses Cl as HCl", "what_changes": "the hydroxide or amide that is grafted beneath", "here": "In(OH)₂"}], "method": {"slab": "The slab was cut from the bulk crystal, with two sheets of tetrahedra. Its lowest layers are held at the bulk's places, and their cut bonds are capped with H. Its top was annealed with the learned potential PET-MAD-S 1.6, and r²SCAN+rVV10 then chose among several forms. The cell has r²SCAN+rVV10's own lattice constants. For this record DFT relaxed all but the 40 held atoms of the slab's 116 (InSi₃₂H₁₇O₆₆), in a periodic cell of 12.86 by 12.86 Å at 99° (1.63 nm²) that is 27.5 Å high. Any DFT that went into making the slab beforehand, as for its lattice constants, was done in our DFT code, another plane-wave PAW code.", "dft": "Plane-wave PAW DFT in VASP 6.6.1, with a cutoff of 500 eV, the Γ point alone, Gaussian smearing of 0.01 eV and a dipole correction. Each gas is one molecule in a box, at the same cutoff. The PAW datasets are VASP's Cl_h, H_GW, In_d, O_GW_new, Si and Ti_sv_GW, whose projectors are applied in real space on slabs. Structures were converged on r²SCAN+rVV10's own forces, to 0.03 eV/Å unless a doubt says otherwise, by our optimiser, in which a learned potential only chooses the next point. Each energy is then a single point from a fresh start, with its total moment held at a whole number. Where a closed shell on a slab had orbitals that polarise easily, or a narrow gap, a start with opposed moments was tried too, and a triplet if that won, if the gap was narrow or, in r²SCAN+rVV10, if one atom had filled and empty levels close together. A molecule with a small gap was tried at other total moments. Other methods began from r²SCAN+rVV10's moments, and on a slab kept an open shell's total. The lowest state is given, and that search can miss a lower one. The values in HSE06-D3(BJ), rev-vdW-DF2 and RPBE are such single points on r²SCAN+rVV10's structures, and not those methods' own minima or saddles. RPBE has no dispersion term, so can put a state that dispersion binds, as it does a large adsorbed molecule, far too high. Short launches in RPBE start each run, seed its spins, and print the charges of r²SCAN+rVV10's orbitals, which they then hold still. Their energies and forces, of which VASP can warn, aren't used.", "search": "Paths were searched with the potential PET-MAD (PET-MAD-S 1.6, learned from r²SCAN without spin), with D3(BJ) added. From 4 choices of reacting atoms it relaxed 224 poses with the bonds half made, tried to climb from 32 of them to saddles, and drove the bonds from 20 other starts, and found 47 paths, repeats included. A second learned potential made 170 further searches for saddles and relaxed 200 poses of the adsorbed gas. 6 of the lowest paths were then tried in DFT. The record gives one that runs downhill from the gas if there is one, and otherwise the lowest, preferring those without side reactions. Each saddle has a negative curvature in DFT, and was followed down on both sides. A lower path, or another reaction altogether, may exist. Any barrier between the gas and the path's start wasn't searched for in DFT.", "zero_point_terms": "They are harmonic, from the vibrations of 8 atoms at and around the reacting bonds, with all the others held. Each is for r²SCAN+rVV10's own states, and needn't suit a method whose value is between others. DFT's are from central differences of 0.03 Å, which soften the turning of an X–H, so that a free H₂'s or HF's reads up to about 200i cm⁻¹. "}, "known_errors": ["This sort of step missed our check against measurements. Against 4 measured apparent activation energies, of silanes with silica's OH and of water with Al–CH₃, with zero-point terms added, r²SCAN+rVV10 was off by 0.27 eV on average (31% of their mean size), and too low in 2. On the same structures the error was 0.26 eV (30%) in HSE06-D3(BJ), 0.28 eV (33%) in rev-vdW-DF2, 0.48 eV (56%) in RPBE. Of 5 differences over 0.3 eV between those cases, r²SCAN+rVV10 had the right sign in 3, and was off by 0.45 eV (55%) on average. One reference was measured in supercritical CO₂, and one is our slope through two measured rates. No barrier of a metal precursor, or on a nitride, was checked. As a rough test of energies, one molecule's ligand exchanges in r²SCAN+rVV10 released this share of a whole cycle's measured heat, which includes the film's condensation: 72% for Al₂O₃. These checks, and any counts of repeated searches, are from calculations in our DFT code, another code. On our DFT code's structures for 81 cases, VASP's barriers and energies differed from that code's by a mean 0.016 eV in r²SCAN+rVV10 (1.4% of their mean size), by 0.009 eV or less in HSE06-D3(BJ) and RPBE (under 1%), and by 0.031 eV in rev-vdW-DF2 (3%). In the 38 quickest of 64 cases that were repeated whole, r²SCAN+rVV10's values differed by a median 0.013 eV (1%). But three of those searches ended with another path or site, and had values up to fourfold, or 1.5 eV, apart.", "In 97 random steps of this kind, searched with one potential, a second search with twice the tries found a path more than 0.1 eV lower, or one with no barrier, in 16, where barriers averaged 0.9 eV. Three slower ones hadn't ended, and neither search can find a mechanism that wasn't among its routes.", "In our DFT code, a finer k-mesh moved barriers and reaction energies by under 0.01 eV on average (under 1%), and by 0.17 eV at most.", "Energies are electronic ones, extrapolated to no smearing, with no zero-point, thermal or entropy terms and no spin–orbit coupling. They hold for this slab and coverage, and the slab's size wasn't varied for this case."], "doubts": ["Some of these results are doubtful; see the notes after them."], "reacting_bonds": {"site_and_mechanism": "at an OH bonded to one In, with that group's own hydrogen", "bonds_to_form": ["H116–Cl119", "Ti117–O114"], "bonds_to_break": ["O114–H116"], "bonds_free_to_break_or_stay": ["Ti117–Cl119"]}, "outcome": "One saddle was found on the path.", "values": [{"quantity": "barrier", "definition": "The energy of the saddle less that of the adsorbed complex. The path itself starts 0.10 eV above the latter, and no barrier between those two was calculated.", "eV": {"r²SCAN+rVV10": 1.08, "HSE06-D3(BJ)": 1.09, "rev-vdW-DF2": 0.96, "RPBE": 0.73}, "agreement": "The slab's 3 methods with dispersion span 0.13 eV, or 12% of r²SCAN+rVV10's value.", "zero_point_term_to_add_eV": {"r²SCAN+rVV10": -0.13}}, {"quantity": "saddle's energy from the gas", "definition": "The energy of the saddle less that of the reactants apart. It's negative where the saddle lies below the gas's level.", "eV": {"r²SCAN+rVV10": -0.49, "HSE06-D3(BJ)": -0.51, "rev-vdW-DF2": -0.36, "RPBE": 0.3}, "agreement": "The slab's 3 methods with dispersion agree on the sign, and span 0.15 eV, or 31% of r²SCAN+rVV10's value. RPBE, without dispersion, has the opposite sign to r²SCAN+rVV10.", "zero_point_term_to_add_eV": {"r²SCAN+rVV10": -0.09}}, {"quantity": "reverse barrier", "definition": "The energy of the saddle less that of the path's end.", "eV": {"r²SCAN+rVV10": 0.3, "HSE06-D3(BJ)": 0.4, "rev-vdW-DF2": 0.31, "RPBE": 0.44}, "agreement": "The slab's 3 methods with dispersion span 0.10 eV, or 33% of r²SCAN+rVV10's value.", "zero_point_term_to_add_eV": {"r²SCAN+rVV10": -0.03}}, {"quantity": "adsorption energy", "definition": "The energy of the adsorbed complex less that of the reactants apart. It's negative where the gas binds, before it reacts. Only places near the reacting sites were searched.", "eV": {"r²SCAN+rVV10": -1.56, "HSE06-D3(BJ)": -1.6, "rev-vdW-DF2": -1.32, "RPBE": -0.44}, "agreement": "The slab's 3 methods with dispersion agree on the sign, and span 0.28 eV, or 18% of r²SCAN+rVV10's value. RPBE, without dispersion, has the same sign as r²SCAN+rVV10.", "zero_point_term_to_add_eV": {"r²SCAN+rVV10": 0.05}}, {"quantity": "reaction energy", "definition": "The energy of the products apart less that of the reactants apart. It's negative where the step releases energy. The surface after was relaxed from this path's end, and may not be in its lowest form.", "eV": {"r²SCAN+rVV10": -0.46, "HSE06-D3(BJ)": -0.56, "rev-vdW-DF2": -0.38, "RPBE": -0.19}, "agreement": "The slab's 3 methods with dispersion agree on the sign, and span 0.18 eV, or 39% of r²SCAN+rVV10's value. RPBE, without dispersion, has the same sign as r²SCAN+rVV10.", "zero_point_term_to_add_eV": {"r²SCAN+rVV10": -0.1}}, {"quantity": "reaction energy to the lowest product found", "definition": "The same equation's energy, to the lowest product of a separate search over sites and conformers, which a learned potential proposed and DFT relaxed. No path to that product was calculated. This case's series take this value. Its route or site, before it relaxed: at an OH bonded to one In, with that group's own hydrogen. In it O114 is bonded to Ti117 and In110; Ti117 is bonded to O114, Cl121, Cl120 and Cl119.", "eV": {"r²SCAN+rVV10": -0.52, "HSE06-D3(BJ)": -0.68, "rev-vdW-DF2": -0.43, "RPBE": -0.26}, "agreement": "The slab's 3 methods with dispersion agree on the sign, and span 0.25 eV, or 48% of r²SCAN+rVV10's value. RPBE, without dispersion, has the same sign as r²SCAN+rVV10."}, {"quantity": "reaction energy before anything leaves", "definition": "The energy of the path's end less that of the reactants apart.", "eV": {"r²SCAN+rVV10": -0.79, "HSE06-D3(BJ)": -0.91, "rev-vdW-DF2": -0.68, "RPBE": -0.14}, "agreement": "The slab's 3 methods with dispersion agree on the sign, and span 0.23 eV, or 29% of r²SCAN+rVV10's value. RPBE, without dispersion, has the same sign as r²SCAN+rVV10.", "zero_point_term_to_add_eV": {"r²SCAN+rVV10": -0.06}}, {"quantity": "desorption energy of what leaves", "definition": "The energy of the products apart less that of the path's end. It includes the surface's relaxation afterwards, and no barrier to it was searched for.", "eV": {"r²SCAN+rVV10": 0.33, "HSE06-D3(BJ)": 0.35, "rev-vdW-DF2": 0.3, "RPBE": -0.05}, "agreement": "The slab's 3 methods with dispersion agree on the sign, and span 0.05 eV, or 15% of r²SCAN+rVV10's value. RPBE, without dispersion, has the opposite sign to r²SCAN+rVV10.", "zero_point_term_to_add_eV": {"r²SCAN+rVV10": -0.04}}], "rate_constants": {"about": "log₁₀ of rates in s⁻¹ over one saddle at one site, by harmonic transition-state theory. Each takes its method's energies, and r²SCAN+rVV10's quantum vibrations of the atoms that the zero-point terms cover, with those under 50 cm⁻¹ raised to that. The spread is that of the methods with dispersion. It isn't the whole error, since tunnelling, other paths, anharmonic motion and the other atoms' entropy are left out. None is given where a barrier is too low for the theory, or from a molecule that the method binds by under 3kT. They haven't been checked against measurements, and aren't rates of growth or etching.", "tables": [{"of": "From the gas over the saddle. It's for a free site and an ideal gas at 1 Torr, and holds while adsorbed molecules mostly desorb again. None is given where they would mostly fill the site.", "rates": [{"celsius": 300, "log10_per_second": {"r²SCAN+rVV10": null, "HSE06-D3(BJ)": null, "rev-vdW-DF2": 4.3, "RPBE": -1.5}}, {"celsius": 400, "log10_per_second": {"r²SCAN+rVV10": null, "HSE06-D3(BJ)": null, "rev-vdW-DF2": 3.8, "RPBE": -1.1}}]}, {"of": "From the adsorbed complex over the saddle. The molecule can desorb instead, so this doesn't rank gases by how readily they react.", "rates": [{"celsius": 100, "log10_per_second": {"r²SCAN+rVV10": 0.3, "HSE06-D3(BJ)": 0.0, "rev-vdW-DF2": 1.8, "RPBE": 4.9}, "spread_in_decades": 1.8}, {"celsius": 200, "log10_per_second": {"r²SCAN+rVV10": 3.0, "HSE06-D3(BJ)": 2.8, "rev-vdW-DF2": 4.2, "RPBE": 6.7}, "spread_in_decades": 1.4}, {"celsius": 300, "log10_per_second": {"r²SCAN+rVV10": 4.8, "HSE06-D3(BJ)": 4.6, "rev-vdW-DF2": 5.8, "RPBE": 7.8}, "spread_in_decades": 1.2}, {"celsius": 400, "log10_per_second": {"r²SCAN+rVV10": 6.0, "HSE06-D3(BJ)": 5.9, "rev-vdW-DF2": 6.9, "RPBE": 8.6}, "spread_in_decades": 1.0}]}, {"of": "Backwards from the path's end over the saddle. The molecule can desorb instead, so this doesn't rank gases by how readily they react.", "rates": [{"celsius": 100, "log10_per_second": {"r²SCAN+rVV10": 8.1, "HSE06-D3(BJ)": 6.9, "rev-vdW-DF2": 8.0, "RPBE": null}, "spread_in_decades": 1.2}, {"celsius": 200, "log10_per_second": {"r²SCAN+rVV10": 8.9, "HSE06-D3(BJ)": 7.9, "rev-vdW-DF2": 8.8, "RPBE": null}, "spread_in_decades": 1.0}, {"celsius": 300, "log10_per_second": {"r²SCAN+rVV10": 9.3, "HSE06-D3(BJ)": 8.5, "rev-vdW-DF2": 9.3, "RPBE": null}, "spread_in_decades": 0.8}, {"celsius": 400, "log10_per_second": {"r²SCAN+rVV10": 9.7, "HSE06-D3(BJ)": 9.0, "rev-vdW-DF2": 9.6, "RPBE": null}, "spread_in_decades": 0.7}]}]}, "notes": ["HSE06-D3(BJ)'s exact exchange is on VASP's coarser grid (PRECFOCK = Fast). "], "states": {"about": "All of these are r²SCAN+rVV10's, unless a key names another method. An atom's number is its place in the cell, and a bonded neighbour is any atom within about 1.3 times the sum of the covalent radii, which at a saddle can be a mere contact. Energies count from the surface before the step, with any arriving gas far away. An imaginary wavenumber is from DFT's curvature along a direction that the optimiser's model gave, so its size is roughly a lower limit. Stiff vibrations are the harmonic ones above 1300 cm⁻¹, of the atoms around the reacting bonds alone. A slab's gap and edges are those of the whole thin slab at its k-points, surface states and underside included, so they aren't the material's own. Where a molecule has no bound empty level, its LUMO is a state of its box. The dipole is the whole cell's, and is positive where its positive end is on top. Bader's charges are from VASP's smooth valence density, in basins that critic2 found, and in tests lay up to 0.23 e from those of our DFT code (about 6% of Si's, and 10% of H's). ", "in_order": [{"state": "the surface before the step", "is": "a minimum", "lengths_Å": {"O114–H116": 0.96}, "stiff_vibrations_per_cm": [3798], "bonded_neighbours_Å": {"O114": "H116 0.96, In110 2.02", "H116": "O114 0.96"}, "bader_charges_e": {"O114": -1.26, "H116": 0.65}, "gap_eV": {"r²SCAN+rVV10": 5.02, "HSE06-D3(BJ)": 6.17}, "band_edges_from_the_vacuum_eV": {"r²SCAN+rVV10": {"highest_filled": -7.62, "lowest_empty": -2.6}, "HSE06-D3(BJ)": {"highest_filled": -8.52, "lowest_empty": -2.35}}, "dipole_e_Å": 0.24}, {"state": "the arriving gas", "is": "a molecule of TiCl₄", "lengths_Å": {"Ti117–Cl119": 2.17}, "bonded_neighbours_Å": {"Ti117": "Cl121 2.17, Cl120 2.17, Cl118 2.17, Cl119 2.17", "Cl119": "Ti117 2.17"}, "bader_charges_e": {"Ti117": 2.01, "Cl119": -0.5}, "homo_lumo_gap_eV": {"r²SCAN+rVV10": 4.08, "HSE06-D3(BJ)": 5.12}}, {"state": "the adsorbed complex", "is": "a minimum off the path, the lowest that was found with the gas whole and none of the step's bonds parted, which may lie at another site", "energy_eV": -1.56, "lengths_Å": {"Ti117–Cl119": 2.19, "Ti117–O114": 1.92, "Cl120–In110": 2.48}, "stiff_vibrations_per_cm": [3293], "bonded_neighbours_Å": {"In110": "O98 2.00, O111 2.02, O114 2.19, O104 2.32, Cl120 2.48", "O114": "H116 0.99, Ti117 1.92, In110 2.19", "Ti117": "O114 1.92, Cl118 2.18, Cl119 2.19, Cl121 2.24, Cl120 2.57", "Cl119": "Ti117 2.19", "Cl120": "In110 2.48, Ti117 2.57"}, "bader_charges_e": {"In110": 1.93, "O114": -1.27, "Ti117": 2.1, "Cl119": -0.51, "Cl120": -0.62, "sum over the atoms from the gas": -0.06}, "gap_eV": {"r²SCAN+rVV10": 3.22, "HSE06-D3(BJ)": 4.42}, "dipole_e_Å": -0.12, "other_bonds_since_the_reactants": "In110–Cl120 formed"}, {"state": "the path's start", "is": "a minimum", "energy_eV": -1.46, "lengths_Å": {"H116–Cl119": 2.95, "Ti117–O114": 1.88, "O114–H116": 0.97, "Ti117–Cl119": 2.2}, "other_bonds_since_the_reactants": "In110–Cl118 formed, and Ti117–Cl118 parted"}, {"state": "the saddle", "is": "a saddle", "energy_eV": -0.49, "lengths_Å": {"H116–Cl119": 1.62, "Ti117–O114": 1.83, "O114–H116": 1.15, "Ti117–Cl119": 3.15}, "angles_deg": {"O114–H116–Cl119": 157, "Ti117–Cl119–H116": 45, "H116–O114–Ti117": 99, "Cl119–Ti117–O114": 59}, "imaginary_wavenumber_per_cm": 200, "stiff_vibrations_per_cm": [1397], "bonded_neighbours_Å": {"O114": "H116 1.15, Ti117 1.83, In110 2.09", "H116": "O114 1.15, Cl119 1.62", "Ti117": "O114 1.83, Cl120 2.17, Cl121 2.18, Cl118 2.20", "Cl119": "H116 1.62"}, "bader_charges_e": {"O114": -1.2, "H116": 0.58, "Ti117": 2.07, "Cl119": -0.64}, "gap_eV": {"r²SCAN+rVV10": 2.94, "HSE06-D3(BJ)": 3.98}, "dipole_e_Å": -0.17}, {"state": "the path's end", "is": "a minimum", "energy_eV": -0.79, "lengths_Å": {"H116–Cl119": 1.31, "Ti117–O114": 1.73, "O114–H116": 1.8, "Ti117–Cl119": 4.08}, "stiff_vibrations_per_cm": [2559], "bonded_neighbours_Å": {"O114": "Ti117 1.73, In110 2.08", "H116": "Cl119 1.31", "Ti117": "O114 1.73, Cl120 2.19, Cl118 2.21, Cl121 2.22", "Cl119": "H116 1.31"}, "bader_charges_e": {"O114": -1.09, "H116": 0.39, "Ti117": 2.06, "Cl119": -0.39}, "gap_eV": {"r²SCAN+rVV10": 3.86, "HSE06-D3(BJ)": 5.2}, "dipole_e_Å": -0.1}, {"state": "the surface after the step", "is": "a minimum", "lengths_Å": {"Ti117–O114": 1.71}, "bonded_neighbours_Å": {"O114": "Ti117 1.71, In110 2.05", "Ti117": "O114 1.71, Cl120 2.19, Cl118 2.22, Cl121 2.25"}, "bader_charges_e": {"O114": -1.05, "Ti117": 2.06}, "gap_eV": {"r²SCAN+rVV10": 4.08, "HSE06-D3(BJ)": 5.41}, "band_edges_from_the_vacuum_eV": {"r²SCAN+rVV10": {"highest_filled": -8.27, "lowest_empty": -4.19}, "HSE06-D3(BJ)": {"highest_filled": -9.14, "lowest_empty": -3.74}}, "dipole_e_Å": -0.25}, {"state": "the leaving gas", "is": "a molecule of HCl", "lengths_Å": {"H116–Cl119": 1.28}, "stiff_vibrations_per_cm": [2974], "bonded_neighbours_Å": {"H116": "Cl119 1.28", "Cl119": "H116 1.28"}, "bader_charges_e": {"H116": 0.3, "Cl119": -0.3}, "homo_lumo_gap_eV": {"r²SCAN+rVV10": 7.8, "HSE06-D3(BJ)": 8.31}}]}, "structures": {"about": "Positions in Å of the reacting groups and the atoms that hold them, with the vacuum along +z. The slab is periodic in its plane, so two bonded atoms may be printed a cell apart. The minima and saddles are r²SCAN+rVV10's.", "the path's start": "In110 2.76 11.50 15.24; O114 2.80 9.27 15.16; H116 2.53 8.93 14.29; Ti117 3.40 8.19 16.57; Cl118 3.51 10.76 17.45; Cl119 3.09 6.29 15.50; Cl120 2.10 7.86 18.30; Cl121 5.54 8.09 17.06", "the saddle": "In110 2.82 11.76 14.97; O114 3.18 10.25 16.37; H116 3.02 9.14 16.12; Ti117 4.55 10.05 17.58; Cl118 4.89 12.17 18.08; Cl119 3.32 7.55 16.11; Cl120 4.03 9.04 19.44; Cl121 6.41 9.40 16.66", "the path's end": "In110 2.80 11.78 15.05; O114 3.34 10.42 16.53; H116 2.78 8.75 16.18; Ti117 4.70 10.49 17.61; Cl118 4.89 12.61 18.21; Cl119 2.58 7.52 15.79; Cl120 4.40 9.11 19.28; Cl121 6.46 9.94 16.37"}, "notes_on_the_results": {"doubts": ["Off the path, the search met a minimum at -1.60 eV in r²SCAN+rVV10, in which bonds have already changed (Ti117–Cl120 parted). So there may be an easier way, and no value counts from it.", "By the path's start, In110–Cl118 formed, and Ti117–Cl118 parted too. The equation doesn't show that, and the energies include it.", "The prepared hydroxide is metastable. "]}, "run_times": ["search for the lowest product with the learned potential PET-MAD and D3(BJ), 4 runs (121 to 125 atoms): 371 to 578 s each on 16 vCPUs (AMD EPYC, Intel Xeon).", "first guesses at the step's saddles with the learned potential PET-MAD and D3(BJ), 4 runs (121 to 125 atoms): 348 to 639 s each on 16 vCPUs (AMD EPYC, Intel Xeon).", "relaxations with a learned potential, and not DFT, 5 runs (116 to 121 atoms): 27 to 65 s each on one shared H100.", "checks of the proposed structures with the learned potential PET-MAD and D3(BJ), 5 runs (121 to 125 atoms): 50 to 490 s each on 8 vCPUs (AMD EPYC, Intel Xeon).", "r²SCAN+rVV10 relaxation in VASP, with the learned potential PET-MAD choosing the steps (112 atoms): 765 s on 16 vCPUs (AMD EPYC).", "r²SCAN+rVV10 single point in VASP, after a rough start in RPBE, 28 runs (112 to 121 atoms): 227 to 1,398 s each on 32 vCPUs (AMD EPYC, Intel Xeon).", "r²SCAN+rVV10 relaxation of a molecule in VASP, with the learned potential PET-MAD choosing the steps, 4 runs (2 to 13 atoms): 92 to 1,842 s each on 8 vCPUs (AMD EPYC, Intel Xeon).", "r²SCAN+rVV10 single point of a molecule in VASP, after a rough start in RPBE, 4 runs (2 to 13 atoms): 86 to 210 s each on 8 vCPUs (AMD EPYC, Intel Xeon).", "r²SCAN+rVV10 relaxation in VASP, with the learned potential PET-MAD choosing the steps, 24 runs (116 to 121 atoms): 259 to 2,639 s each on 32 vCPUs (AMD EPYC, Intel Xeon).", "search for the step's paths with the learned potential PET-MAD and D3(BJ) (121 atoms): 2,687 s on 16 vCPUs (AMD EPYC).", "searches for saddles and their ends with a learned potential, and not DFT, 3 runs (121 atoms): 14 to 126 s each on one shared H100.", "turning groups about their bonds, with no energies: 4 s on 4 vCPUs (AMD EPYC).", "r²SCAN+rVV10 search for saddles and their ends in VASP, with the learned potential PET-MAD choosing the steps (121 atoms): 6,137 s on 32 vCPUs (AMD EPYC).", "rev-vdW-DF2 single point in VASP, after a rough start in RPBE, 6 runs (116 to 121 atoms): 223 to 903 s each on 16 vCPUs (AMD EPYC, Intel Xeon).", "RPBE single point in VASP, after a rough start in RPBE, 6 runs (116 to 121 atoms): 228 to 714 s each on 16 vCPUs (AMD EPYC).", "HSE06-D3(BJ) single point in VASP, after a rough start in RPBE, 6 runs (116 to 121 atoms): 366 to 3,043 s each on 32 vCPUs (AMD EPYC, Intel Xeon).", "rev-vdW-DF2 single point of a molecule in VASP, after a rough start in RPBE, 2 runs (2 to 5 atoms): 30 to 841 s each on 8 vCPUs (AMD EPYC, Intel Xeon).", "RPBE single point of a molecule in VASP, after a rough start in RPBE, 2 runs (2 to 5 atoms): 12 to 155 s each on 8 vCPUs (AMD EPYC, Intel Xeon).", "HSE06-D3(BJ) single point of a molecule in VASP, after a rough start in RPBE, 2 runs (2 to 5 atoms): 16 to 67 s each on 8 vCPUs (AMD EPYC, Intel Xeon).", "r²SCAN+rVV10 force constants by finite differences in VASP, 5 runs (116 to 121 atoms): 1,786 to 6,444 s each on 32 vCPUs (Intel Xeon).", "r²SCAN+rVV10 force constants by finite differences in VASP, 2 runs (2 to 5 atoms): 295 to 1,065 s each on 8 vCPUs (AMD EPYC, Intel Xeon)."]}